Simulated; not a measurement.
{"formula": "SrSiH6", "space_group": "R-3m", "property": "electric field gradients and quadrupole couplings", "method": {"name": "r²SCAN", "program": "dft", "known_error": "In our tests on 74 crystals, 83 quadrupole couplings of various elements lay typically 10% from the measured ones, and within 25% four times in five, though small ones can be far off."}, "notes": ["The gradients are for atoms at rest. Vzz is the tensor's principal value of largest size. A coupling is the size of eQVzz/h, for the isotope's tabulated quadrupole moment Q (Stone, IAEA, INDC(NDS)-0833, 2021).", "Our tests had no ²H.", "The remaining notes are on the crystal's structure and ground state.", "The gap in r²SCAN is typically 20 to 30% too narrow, by our tests."], "caution": "The crystal's structure or ground state is in some doubt; see the notes after the results.", "values": {"sites": {"Sr": {"Vzz_1e21_V_per_m2": -0.52, "asymmetry": 0.0, "isotope": "87Sr", "quadrupole_coupling_size_MHz": 3.83, "highest_NQR_line_MHz": 0.639}, "Si": {"Vzz_1e21_V_per_m2": -0.89, "asymmetry": 0.0}, "H": {"Vzz_1e21_V_per_m2": 1.0, "asymmetry": 0.3, "Vzz_axis": "towards a neighbouring Si", "isotope": "2H", "quadrupole_coupling_size_MHz": 0.069, "highest_NQR_line_MHz": 0.057}}}, "structure": {"cell": {"a": 6.592, "c": 6.221}, "sites": [["Sr", "3a", 0, 0, 0], ["Si", "3b", 0, 0, 0.5], ["H", "18h", 0.1117, 0.8883, 0.6526]], "relaxed_in": "r²SCAN", "starting_structure": "a calculated one from the Alexandria database"}, "ground_state": {"method": "r²SCAN", "program": "dft", "energy_above_hull_meV_per_atom": 6, "magnetic_order": "none"}, "notes_on_the_results": {"notes": ["The remaining notes are on the crystal's structure and ground state.", "The crystal lies 6 meV per atom above another structure of this formula, one from our own calculations in space group C2/c."]}, "run_times": {"this_property": ["r²SCAN single point with electric field gradients (8 atoms, 540 k-points): 4 s on 4 vCPUs (Intel Xeon)."]}}